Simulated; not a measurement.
{"formula": "SrMg2Bi2", "space_group": "P-3m1", "property": "orbital make-up of the electronic states", "method": {"name": "r²SCAN+rVV10, with Löwdin's projections of the states", "program": "our DFT code", "known_error": "In our tests on 61 crystals, our DFT code and VASP agreed within 0.05 eV on a centre and 1 point on a share nine times in ten, but another choice of orbitals often changes a share by 10 to 60% of itself, and typically moves a centre by 0.1 eV, or by 0.3 for an early metal's d and 0.7 for a metal's p."}, "notes": ["Our DFT code projects the states on free atoms' orbitals, made orthogonal by Löwdin's method, and our own script averages over energy, so counts and shares are approximate.", "A shell's centre is the mean energy of the middle 80% of its filled states, over all its element's atoms, and its marks are the means around their 10% and 90% points. Its count includes its share of the bonds, so a formally empty shell has one too.", "Energies are from the valence-band top, and states are counted down to −17 eV. A shell may have gaps between its marks, so its centre is a mean and needn't be a level. Weight in a distant band can pull a mark far out, and the centre too.", "The shares of the highest filled and the lowest empty state are means over any states that are degenerate with them. Those within 0.3 eV can differ, since a flatter band nearby can outweigh that state.", "The rest of the states lies in shells that aren't named, such as most elements' outer s, or in no orbital, as between the atoms. At the lowest empty state it is so large that the named shells are a poor description. Most metals' empty p shells aren't projected on, so their neighbours' counts and shares take in part of that weight.", "The empty d shell of Sr is projected on for the shares, and not for the counts.", "The d shell of Sr is wide enough to take in part of the neighbours' states, so its weight in the filled states can be too high.", "These states are calculated without spin–orbit coupling, which would split Bi 6p, and could mix or swap the make-up of the band edges.", "The remaining notes are on the crystal's structure and ground state.", "The ground state's two gaps alone don't show whether spin–orbit coupling has inverted the bands.", "Without spin–orbit coupling, the gap in r²SCAN+rVV10 of a compound of Pb, Bi or Po can be far wider than the real one, as it is in PbTe and Bi₂Te₃.", "With spin–orbit coupling a gap in r²SCAN+rVV10 is usually too narrow, unless the bands are inverted, so it needn't be nearer the real one than the gap without."], "values": {"filled_shells": {"Bi 6s": {"electrons_per_atom": 1.8, "centre_eV": -10.5, "lower_mark_eV": -10.8, "upper_mark_eV": -9.2}, "Bi 6p": {"electrons_per_atom": 4.9, "centre_eV": -1.92, "lower_mark_eV": -3.6, "upper_mark_eV": -0.8}}, "shares_within_0.3_eV_of_the_valence_band_top_percent": {"Bi 6p": 93, "Sr 4d": 4, "the rest": 3}, "shares_within_0.3_eV_of_the_conduction_band_bottom_percent": {"Sr 4d": 52, "Bi 6p": 7, "Bi 6s": 2, "the rest": 39}, "shares_of_the_highest_filled_state_percent": {"Bi 6p": 98, "the rest": 2}, "shares_of_the_lowest_empty_state_percent": {"Bi 6s": 36, "Sr 4d": 2, "Bi 6p": 1, "the rest": 60}}, "structure": {"cell": {"a": 4.798, "c": 7.936}, "sites": [["Sr", "1a", 0, 0, 0], ["Mg", "2d", "1/3", "2/3", 0.3743], ["Bi", "2d", "1/3", "2/3", 0.7467]], "relaxed_in": "r²SCAN+rVV10", "starting_structure": "a calculated one from the Materials Project"}, "ground_state": {"method": "r²SCAN+rVV10", "program": "our DFT code", "energy_above_hull_meV_per_atom": 0, "magnetic_order": "none"}, "run_times": {"this_property": ["Our DFT code, r²SCAN+rVV10 single point with density of states, 2 runs (5 atoms, 144 k-points, 1,183-point k-mesh for the density of states): 4 to 10 s each on 16 vCPUs (AMD EPYC).", "Of these, the runs added for the analysis of the shells used 2.7 vCPU-minutes.", "Of these, the runs added for the analysis of the band edges used 64 vCPU-seconds."]}}